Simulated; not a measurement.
{"formula": "C24H32CuN4O6", "space_group": "P-1", "property": "magnetic ground state among collinear orders", "method": {"name": "r²SCAN+rVV10", "program": "dft", "known_error": "On insulators without a U in our tests, it told rightly whether a magnet has a net moment or is an antiferromagnet in 124 of 135, missed measured ordered moments by 0.4 μB on average, and gave an order to 9 of 22 that really have none. Its competing phases and elements may have used one too. Put on one zero, their energies agreed within 0.13 meV per atom in nine of ten, but about one magnetic run in fifty ended in another state."}, "notes": ["The moments are spins alone, and a site's is that within a sphere whose radius is about 0.4 of its atom's shortest bond.", "A label such as N1 counts that element's sites, in the structure's order.", "r²SCAN binds monovalent Cu in oxides too weakly against divalent Cu and the metal, by about 0.1 eV for each Cu atom in our test against measurement. So it makes Cu₂O unstable against CuO and Cu, though the real one is stable.", "Without a U, the gap in r²SCAN+rVV10 of a compound with moments on an open d shell can be several times too narrow."], "caution": "Some of these results are doubtful; see the notes after them.", "values": {"magnetic_order": "ferromagnetic", "kind_of_order_is_decided_in_this_method": false, "net_moment_μB_per_formula_unit": 1.0, "magnetisation_T": 0.02, "site_moments_μB": {"N1": 0.05, "Cu": 0.66, "O2": 0.07}, "list_of_orders": [{"order": "spins opposed in none of the Cu–Cu pairs at 6.70 Å, all at 8.86 Å and all at 10.93 Å", "energy_meV_per_magnetic_atom": -0.1}, {"order": "spins opposed in all of the Cu–Cu pairs at 6.70 Å, none at 8.86 Å and all at 10.93 Å", "energy_meV_per_magnetic_atom": -0.1}, {"order": "spins opposed in all of the Cu–Cu pairs at 6.70 Å, none at 8.86 Å and none at 10.93 Å", "energy_meV_per_magnetic_atom": -0.1}, {"order": "spins opposed in none of the Cu–Cu pairs at 6.70 Å, all at 8.86 Å and none at 10.93 Å", "energy_meV_per_magnetic_atom": -0.1}, {"order": "parallel spins", "energy_meV_per_magnetic_atom": 0}]}, "structure": {"cell": {"a": 6.704, "b": 8.859, "c": 10.928, "alpha": 76.66, "beta": 75.77, "gamma": 71.54}, "sites": [["N", "2i", 0.0175, 0.7699, 0.0504], ["N", "2i", 0.1687, 0.5103, 0.112], ["H", "2i", 0.0103, 0.7174, 0.3305], ["H", "2i", 0.091, 0.745, 0.4628], ["H", "2i", 0.0723, 0.939, 0.573], ["H", "2i", 0.0861, 0.6946, 0.7356], ["H", "2i", 0.1493, 0.4143, 0.3912], ["H", "2i", 0.2292, 0.4414, 0.5247], ["H", "2i", 0.2795, 0.3996, 0.1291], ["H", "2i", 0.2983, 0.1152, 0.4531], ["H", "2i", 0.3285, 0.864, 0.6165], ["H", "2i", 0.296, 0.1277, 0.2019], ["H", "2i", 0.3538, 0.6699, 0.002], ["H", "2i", 0.3629, 0.134, 0.5948], ["H", "2i", 0.3474, 0.7082, 0.253], ["H", "2i", 0.4413, 0.1105, 0.8795], ["H", "2i", 0.4828, 0.5802, 0.6766], ["H", "2i", 0.5305, 0.1368, 0.19], ["Cu", "1a", 0, 0, 0], ["C", "2i", 0.0442, 0.2707, 0.5681], ["C", "2i", 0.0475, 0.4649, 0.8408], ["C", "2i", 0.0739, 0.9708, 0.7586], ["C", "2i", 0.0951, 0.4256, 0.4928], ["C", "2i", 0.143, 0.3004, 0.8807], ["C", "2i", 0.1646, 0.5694, 0.7669], ["C", "2i", 0.1811, 0.963, 0.6208], ["C", "2i", 0.1988, 0.6527, 0.0482], ["C", "2i", 0.235, 0.122, 0.5547], ["C", "2i", 0.3638, 0.2362, 0.8487], ["C", "2i", 0.3839, 0.504, 0.7345], ["C", "2i", 0.4813, 0.34, 0.7748], ["O", "2i", 0.1233, 0.0052, 0.2062], ["O", "2i", 0.1966, 0.9582, 0.8366], ["O", "2i", 0.3809, 0.2016, 0.196]], "relaxed_in": "r²SCAN+rVV10", "starting_structure": "a measured one from the Crystallography Open Database"}, "ground_state": {"method": "r²SCAN+rVV10", "program": "dft", "energy_above_hull_meV_per_atom": 126}, "notes_on_the_results": {"notes": ["By their coarse meshes of k-points, the list's energies can be several meV off.", "The lowest orders that were compared lie within 1 meV per magnetic atom of each other, so in this method the crystal would order only below about 10 K, if at all, unless other pairs of spins couple more strongly.", "Its volume ends 6% smaller than in the measured structure from which it began. The calculation leaves out thermal and zero-point expansion.", "The magnetic order is undecided, since the lowest states are too close to rank with confidence. One of them has opposed spins and no net moment, and the values are for another.", "No state is clearly lower than this one, of those found from nine collinear starts. The list's distances and energies, per Cu, are from rougher runs with fewer k-points, on the structure relaxed from parallel spins. With the full k-points, and relaxed only where that promised a gain, the best other state lies 0.1 meV per Cu lower. That is so slight that parallel spins are shown by convention. The list leaves out further states, from 0.0 up."]}}